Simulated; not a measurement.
{"formula": "Lu6Ge4O17", "space_group": "P2/c", "property": "point defect", "of": {"defect": "interstitial H"}, "method": {"name": "HSE06 supercell at one k-point, with the atoms held where r²SCAN left them after a search in PBEsol, and corrected for its size", "program": "VASP 6.6.1, with our DFT code for the band gap and the permittivities, and pydefect 0.10.1 for the correction", "known_error": "Hydrogen's levels were 0.09 eV from measured ones on average in eight semiconductors, though in wide gaps it came out deep where a shallow state is also seen."}, "notes": ["Charges from +1 to −1 were calculated, in a supercell of 108 atoms whose images lie 12.0 Å apart. There, at one mean-value k-point, away from Γ, VASP relaxed twelve defect structures with PBEsol, and then, with r²SCAN, the best at each charge that the defect held. A relaxation stops, often at its first step in the second functional, once it is predicted to gain under 4 meV more in the first or 8 meV in the second, and that gain is counted. One that runs out of steps may have up to 50 meV left. The size correction (after Kumagai and Oba) uses a static permittivity of 9.1 to 12.0 by axis.", "Only its likeliest places were calculated, so a lower one may have been missed. Only the nearest neighbours are listed, so longer bonds may be left out.", "The remaining notes are on the crystal's structure and ground state.", "The gap in r²SCAN is typically 20 to 30% too narrow, by our tests."], "caution": "Some of these results are doubtful; see the notes after them.", "structure": {"cell": {"a": 10.89, "b": 6.868, "c": 10.528, "beta": 111.58}, "sites": [["Lu", "4g", 0.073, 0.1617, 0.4266], ["Lu", "4g", 0.3304, 0.4053, 0.6946], ["Lu", "4g", 0.4515, 0.2533, 0.0256], ["Ge", "4g", 0.117, 0.3613, 0.8967], ["Ge", "4g", 0.2764, 0.0761, 0.229], ["O", "2e", 0, 0.5296, 0.25], ["O", "4g", 0.0549, 0.1558, 0.9488], ["O", "4g", 0.1286, 0.1426, 0.2482], ["O", "4g", 0.1461, 0.4477, 0.5128], ["O", "4g", 0.2573, 0.1122, 0.6119], ["O", "4g", 0.2597, 0.3239, 0.8623], ["O", "4g", 0.344, 0.2764, 0.1722], ["O", "4g", 0.4005, 0.0222, 0.3872], ["O", "4g", 0.4855, 0.4229, 0.6126]], "relaxed_in": "r²SCAN", "starting_structure": "a measured one from the Crystallography Open Database"}, "values": {"host_band_gap_eV": 5.38, "stable_charges": [1, -1], "transition_levels": [{"charges": "+1/-1", "above_valence_band_eV": 3.85, "below_conduction_band_eV": 1.52}]}, "ground_state": {"method": "r²SCAN", "program": "our DFT code", "energy_above_hull_meV_per_atom": 14, "magnetic_order": "none"}, "notes_on_the_results": {"notes": ["VASP then ran HSE06 on three of the defect's structures and on the perfect cell, with the atoms held. Those are the states that were stable in r²SCAN or might become so, and the hybrid hasn't tested any other charge. The valence-band top is the perfect cell's highest level, moved by r²SCAN's step from its k-point to the true top, and the gap of 5.4 eV is HSE06's by our DFT code.", "As the Fermi level rises through the gap, the defect's charge goes from +1 to −1. (+1/−1) lies 3.85 eV above the valence-band top and 1.52 eV below the conduction-band bottom. It takes more than one electron at once (negative U), and there the charge 0 lies 1.41 eV higher.", "Counting from the valence-band top, the study from r²SCAN's energies, in the same gap, has (+1/−1) at 3.69 eV.", "At a charge of +1, it has 1 O at 0.99 Å. At a charge of −1, it has 1 Ge at 1.94 Å, 2 Lu at 2.19 to 2.34 Å and 1 O at 2.36 Å.", "HSE06 often makes so wide a gap too narrow, by a few tenths of an eV or, in the widest, by over 2 eV, so levels may lie further from one edge or both than is given, and one just inside the true gap may be missed."]}, "run_times": {"this_property": ["Our DFT code, r²SCAN single point (54 atoms, 18 k-points): 12 s on 16 vCPUs (AMD EPYC).", "Our DFT code, HSE06 single point with band energies (54 atoms, 12 k-points, bands at 2 k-points): 5.2 min on 32 vCPUs (AMD EPYC).", "Our DFT code, r²SCAN single point with band energies (54 atoms, 45 k-points, bands at 4 k-points): 24 s on 16 vCPUs (AMD EPYC).", "Our DFT code, r²SCAN DFPT Γ-point phonons, permittivity and Born charges with their ground state (54 atoms, 18 k-points, further k-points of its own for the field's response): 8.8 min on 16 vCPUs (AMD EPYC).", "pydefect, finite-size charge corrections, 14 runs: 2 to 3 s each on 4 vCPUs, summing to 37 s.", "Its runs, timed or not, include those on the perfect crystal, and the semilocal search for the defect's structures."]}}